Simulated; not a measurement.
{"formula": "PbMo2O5(SeO3)2", "space_group": "P-1", "property": "band gap under pressure", "method": {"name": "r²SCAN+rVV10, from cells of slightly less and more volume with the shape and atoms relaxed, at 0 K", "program": "dft", "known_error": "In our tests of r²SCAN on nine mostly stiff crystals without moments, the gap's dE/d ln V was on average 1.0 eV from the measured one and its dE/dP 7 meV per GPa, though a soft crystal's error per GPa can be many times that."}, "notes": ["Its molecules, chains or layers are only weakly bound to one another, so the modulus, and any slope per GPa, is rough.", "The slopes leave out spin–orbit coupling, which can change them.", "The remaining notes are on the crystal's structure and ground state.", "The gap in r²SCAN+rVV10 is typically 20 to 30% too narrow, by our tests."], "structure": {"cell": {"a": 7.771, "b": 8.207, "c": 8.835, "alpha": 83.03, "beta": 64.94, "gamma": 66.02}, "sites": [["Pb", "2i", 0.0826, 0.2223, 0.4711], ["Mo", "2i", 0.2259, 0.9652, 0.0466], ["Mo", "2i", 0.2331, 0.3721, 0.8038], ["Se", "2i", 0.2545, 0.5534, 0.1451], ["Se", "2i", 0.2686, 0.767, 0.6843], ["O", "2i", 0.0966, 0.5218, 0.0675], ["O", "2i", 0.105, 0.9036, 0.8692], ["O", "2i", 0.1181, 0.7823, 0.1911], ["O", "2i", 0.1393, 0.6276, 0.7197], ["O", "2i", 0.167, 0.4921, 0.3409], ["O", "2i", 0.1862, 0.889, 0.5458], ["O", "2i", 0.2347, 0.1685, 0.9246], ["O", "2i", 0.2704, 0.0201, 0.2031], ["O", "2i", 0.2879, 0.2798, 0.6161], ["O", "2i", 0.4522, 0.7993, 0.9225], ["O", "2i", 0.4551, 0.3883, 0.7818]], "relaxed_in": "r²SCAN+rVV10", "starting_structure": "a measured one from the Crystallography Open Database"}, "values": {"gap_slope_with_pressure_meV_per_GPa": -102, "gap_slope_with_log_volume_eV": 3.47, "least_direct_gap_slope_with_log_volume_eV": 2.86, "hydrostatic_bulk_modulus_GPa": 33.9}, "ground_state": {"method": "r²SCAN+rVV10", "program": "dft", "energy_above_hull_meV_per_atom": 3, "band_gap_eV": 2.43, "band_gap_with_spin_orbit_eV": 2.41, "magnetic_order": "none"}, "notes_on_the_results": {"notes": ["With 2% less and more volume (steps of 0.02 in ln V), and the shape and atoms relaxed, the pressure changes by +0.76 and −0.60 GPa, which is a bulk modulus of 33.9 GPa. Each 1% of volume changes a by 0.49%, b by 0.04% and c by 0.21%, and the angles too.", "The r²SCAN+rVV10 gap changes by −71 meV when squeezed and by +68 meV when stretched, so dE/d ln V is 3.47 eV and dE/dP is −102.3 meV per GPa.", "The least direct gap changes by −59 meV when squeezed and by +55 meV when stretched, so its dE/d ln V is 2.86 eV and its dE/dP is −84.2 meV per GPa."]}, "run_times": {"this_property": ["r²SCAN+rVV10 relaxation in a fixed cell, 11 runs (32 atoms, 100 k-points): from 26 s (1 step) to 3.6 min (6 steps) on 16 vCPUs, summing to 23 min.", "r²SCAN+rVV10 single point with band energies, 3 runs (32 atoms, 3×3×3 k-mesh, bands at 51 k-points): 13 to 41 s each on 16 vCPUs, summing to 89 s.", "Together these used 6.6 vCPU-hours."]}}